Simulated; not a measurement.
{"material": "GaN with Sc on 41.7% of the cation sites, as a (0001) film at 0% biaxial strain", "wanted": "its permittivity, stiffness and piezoelectric constants", "series": ["GaN with n Sc on cation sites, in a cell of 48 formula units, as a film at 0% strain: the number n changes", "GaN with 20 Sc on cation sites, in a cell of 48 formula units, as a film: the strain changes"], "method": "Plane-wave PAW DFT in our DFT code, at 0 K, in a neutral periodic cell of 48 formula units, Ga28Sc20N48, with a smooth cutoff centred at 570 eV (510 in HSE06). Structures were searched with the learned potential PET-MAD, and relaxed on the forces of r²SCAN+rVV10. The cations are in one fixed quasi-random arrangement. The film is a bulk cell with no surfaces, whose plane is held at this strain from the same composition's stress-free wurtzite phase (positive is tensile). Its height is free. Values in r²SCAN, PBEsol and LDA are each relaxed again in that functional, on its own lattice. Gaps are between the last filled and the first empty level on four k-points that include Γ, after a search for lower electronic states, and HSE06's are on the r²SCAN+rVV10 structures. Optical permittivities and Born charges are by perturbation theory, on k-points that our DFT code refines. The ions' harmonic response, the stiffness and the Berry phases are by finite differences on a shifted 2×2×2 k-mesh.", "definitions": "Permittivities are relative and at fixed strain, stiffnesses are at fixed field, and piezoelectric constants are the proper ones. All are those of one domain, with no part from moving walls, hopping defects or a change of phase. Axis 3 is c, from a cation to the anion that it bonds along c, and the tensors are averaged about it. d33f = e33/C33 and e31f = e31 − e33·C13/C33 are a clamped film's, kt² = e33²/(e33² + ε₀·ε33·C33), and the sound speed is the longitudinal one at open circuit. Stiffnesses are the slopes of the stress in the strained state, and C13 is that of σ3. The effective polar frequency is that at which one vibration with all the Born charges' strength would give the ions' part of the permittivity. The shifts are means along axis 3, for a field or a strain along it, and linearity is tested only there. Coordinations are Hoppe's effective ones.", "known_errors": ["Mean errors of r²SCAN+rVV10 against measurements at room temperature, with marks that were set beforehand: undoped wurtzites' stiffness, 5% on 15 values (mark 10%); undoped wurtzites' piezoelectric constants, 17% on 6 values (mark 20%); undoped wurtzites' static permittivity, 8% on 5 values (mark 15%); d33 in wurtzite alloys other than AlScN, 57% on 4 values (mark 30%), which misses; their gain in d33, 37% on 6 changes with doping (mark 50%); wurtzites' optical permittivity, 12% on 11 values (mark 10%) and 37% on 5 changes with doping (mark 50%), which misses.", "For GaN alone, the sizes were off by these amounts: static permittivity +0 to +1% (2 values); stiffness −2 to +5% (5 values); optical permittivity +1% (1 value).", "Most alloys' measured values are films' or resonators', and laboratories differ by up to about half, so that error may not all be the method's. Strained films, GaN's piezoelectric constants and hosts other than AlN, GaN and ZnO weren't checked against measurements.", "Against denser k-meshes, in three alloys, the semilocal permittivities, stiffnesses and e33 moved by 0.2% at most, and the shears' e by under 2%.", "In 8 polar cells VASP, along our DFT code's patterns of shifts, differed on average by 12.6% in the ions' part of ε33, 1.2% in e33 and 0.3% in C33.", "In 12 nitride alloys, the standard deviation between two or three quasi-random arrangements was 0 to 8% in e33, 1 to 12% in d33f and 0 to 5% in ε33."], "phases": {"wurtzite": {"static_permittivity_33": {"r²SCAN+rVV10": 13.78, "r²SCAN": 13.78, "PBEsol": 14.56, "LDA": 14.26}, "static_permittivity_11": {"r²SCAN+rVV10": 10.86, "r²SCAN": 10.94, "PBEsol": 11.49, "LDA": 11.19}, "optical_permittivity_33": {"r²SCAN+rVV10": 6.01, "r²SCAN": 5.99, "PBEsol": 6.56, "LDA": 6.49}, "optical_permittivity_11": {"r²SCAN+rVV10": 5.82, "r²SCAN": 5.8, "PBEsol": 6.32, "LDA": 6.25}, "e33_C_per_m2": {"r²SCAN+rVV10": 1.99, "r²SCAN": 1.86, "PBEsol": 1.96, "LDA": 2.11}, "e31_C_per_m2": {"r²SCAN+rVV10": -0.58, "r²SCAN": -0.53, "PBEsol": -0.56, "LDA": -0.61}, "e15_C_per_m2": {"r²SCAN+rVV10": -0.24, "r²SCAN": -0.22, "PBEsol": -0.24, "LDA": -0.26}, "d33f_pm_per_V": {"r²SCAN+rVV10": 9.93, "r²SCAN": 9.08, "PBEsol": 10.27, "LDA": 10.81}, "e31f_C_per_m2": {"r²SCAN+rVV10": -1.86, "r²SCAN": -1.67, "PBEsol": -1.84, "LDA": -2.07}, "thickness_coupling_kt2_percent": {"r²SCAN+rVV10": 13.9, "r²SCAN": 12.1, "PBEsol": 13.5, "LDA": 15.3}, "C33_GPa": {"r²SCAN+rVV10": 201, "r²SCAN": 205, "PBEsol": 191, "LDA": 196}, "C11_GPa": {"r²SCAN+rVV10": 275, "r²SCAN": 273, "PBEsol": 262, "LDA": 278}, "C12_GPa": {"r²SCAN+rVV10": 143, "r²SCAN": 138, "PBEsol": 138, "LDA": 149}, "C13_GPa": {"r²SCAN+rVV10": 129, "r²SCAN": 125, "PBEsol": 124, "LDA": 135}, "C44_GPa": {"r²SCAN+rVV10": 76, "r²SCAN": 76, "PBEsol": 71, "LDA": 74}, "sound_speed_along_c_km_per_s": {"r²SCAN+rVV10": 6.9, "r²SCAN": 6.93, "PBEsol": 6.71, "LDA": 6.77}, "gap_eV": {"r²SCAN+rVV10": 3.02, "r²SCAN": 3.04, "PBEsol": 2.58, "LDA": 2.76, "HSE06": 3.82}, "lattice_constants_A": {"r²SCAN+rVV10": [3.333, 5.182], "r²SCAN": [3.337, 5.203], "PBEsol": [3.331, 5.18], "LDA": [3.303, 5.124]}, "what_explains_them_in_r²SCAN+rVV10": {"c_over_a": 1.555, "mean_u": 0.3897, "least_and_most_buckling_of_a_column_A": [0.45, 0.65], "volume_per_cation_site_A3": 24.93, "density_g_per_cm3": 4.89, "by_element": {"Ga": {"coordination": 4.0, "bond_A": 1.965, "bader_charge_e": 1.64, "born_charge_11_33_e": [2.74, 2.83], "shift_against_N_pm_per_MV_per_cm": 0.29, "shift_against_N_pm_per_percent_of_strain": 0.88}, "Sc": {"coordination": 4.0, "bond_A": 2.078, "bader_charge_e": 1.89, "born_charge_11_33_e": [3.04, 3.28], "shift_against_N_pm_per_MV_per_cm": 0.42, "shift_against_N_pm_per_percent_of_strain": 2.22}, "N": {"coordination": 3.9, "bond_A": 2.004, "bader_charge_e": -1.74, "born_charge_11_33_e": [-2.87, -3.02]}}, "mean_stress_in_the_plane_GPa": 0.0, "effective_polar_frequency_11_33_per_cm": [537, 457], "ions'_part_of_the_permittivity_33": {"linear": 7.77, "between fields of ±1 MV/cm": 7.77}, "with_the_ions_clamped": {"e33_C_per_m2": -0.86, "C33_GPa": 336}, "ions'_part_of_e33_C_per_m2": {"linear": 2.85, "between strains of ±0.5%": 2.85}}}}, "changes": {"from": "GaN with Sc on 41.7% of the cation sites, stress-free", "the wurtzite phase's static permittivity along c": {"r²SCAN+rVV10": 0.0, "r²SCAN": 0.0, "PBEsol": 0.0, "LDA": 0.01, "methods_agree_on_the_sign": "too close to tell"}, "the wurtzite phase's e33, in C/m²": {"r²SCAN+rVV10": 0.0, "r²SCAN": 0.0, "PBEsol": 0.0, "LDA": 0.0, "methods_agree_on_the_sign": "too close to tell"}, "the wurtzite phase's d33 with its plane clamped, in pm/V": {"r²SCAN+rVV10": 0.0, "r²SCAN": 0.01, "PBEsol": 0.0, "LDA": 0.06, "methods_agree_on_the_sign": "too close to tell"}, "the wurtzite phase's thickness coupling kt², in %": {"r²SCAN+rVV10": 0.0, "r²SCAN": 0.0, "PBEsol": 0.0, "LDA": 0.1, "methods_agree_on_the_sign": "too close to tell"}, "the wurtzite phase's C33, in GPa": {"r²SCAN+rVV10": 0, "r²SCAN": 0, "PBEsol": 0, "LDA": 0, "methods_agree_on_the_sign": "too close to tell"}}, "r²SCAN+rVV10_structure_of_the_wurtzite_phase": {"cell_A": [[9.999, 0.0, 0.0], [0.0, 11.546, 0.0], [0.0, 0.0, 10.364]], "fractional_positions": {"Ga": "0.9983 0.0037 0.9985; 0.1668 0.2435 0.9987; 0.9939 0.0040 0.5045; 0.1552 0.2528 0.5051; 0.9956 0.1683 0.7538; 0.1609 0.4133 0.7530; 0.9958 0.6685 0.2561; 0.1593 0.9193 0.2541; 0.9929 0.4963 0.5079; 0.9965 0.6681 0.7473; 0.1616 0.9203 0.7501; 0.3338 0.1707 0.2587; 0.5023 0.4112 0.2593; 0.5090 0.2486 0.5054; 0.5015 0.7508 0.0015; 0.5078 0.9206 0.2536; 0.5028 0.9139 0.7500; 0.8337 0.2501 0.9982; 0.6740 0.0012 0.5065; 0.8340 0.2498 0.5087; 0.6737 0.1647 0.7520; 0.8326 0.4159 0.7524; 0.6631 0.4968 0.9996; 0.8362 0.9128 0.2548; 0.6778 0.5000 0.5044; 0.8324 0.7481 0.5041; 0.6723 0.6680 0.7553; 0.8388 0.9185 0.7478", "Sc": "0.0013 0.1608 0.2475; 0.1622 0.4130 0.2455; 0.9964 0.4973 0.9883; 0.1598 0.7568 0.0002; 0.1559 0.7539 0.4956; 0.3319 0.0001 0.0047; 0.5001 0.2519 0.9960; 0.3338 0.0027 0.4847; 0.3294 0.1635 0.7380; 0.5073 0.4177 0.7381; 0.3371 0.4974 0.9998; 0.3338 0.6710 0.2476; 0.3292 0.4947 0.4939; 0.5110 0.7526 0.4993; 0.3322 0.6707 0.7490; 0.6721 0.9970 0.9921; 0.6677 0.1636 0.2521; 0.8315 0.4176 0.2495; 0.8353 0.7523 0.9940; 0.6693 0.6657 0.2429", "N": "0.9969 0.9904 0.1871; 0.1746 0.2407 0.1876; 0.9946 0.1667 0.4493; 0.1496 0.4126 0.4456; 0.9990 0.0049 0.6925; 0.1517 0.2535 0.6927; 0.9984 0.1681 0.9447; 0.1676 0.4045 0.9442; 0.9980 0.5111 0.1880; 0.1571 0.7558 0.2057; 0.9871 0.6578 0.4462; 0.1512 0.9265 0.4403; 0.9979 0.5002 0.7004; 0.1554 0.7565 0.6984; 0.9999 0.6661 0.9331; 0.1582 0.9272 0.9384; 0.3344 0.0018 0.2138; 0.4934 0.2502 0.1997; 0.3316 0.1832 0.4526; 0.5154 0.4126 0.4530; 0.3337 0.9869 0.6895; 0.5117 0.2419 0.6948; 0.3279 0.1671 0.9375; 0.5068 0.4200 0.9356; 0.3412 0.4947 0.2071; 0.5020 0.7622 0.1930; 0.3339 0.6703 0.4508; 0.5160 0.9245 0.4412; 0.3224 0.4959 0.6968; 0.5131 0.7509 0.6983; 0.3362 0.6719 0.9543; 0.4994 0.9091 0.9384; 0.6733 0.9918 0.1932; 0.8352 0.2496 0.1860; 0.6724 0.1651 0.4534; 0.8342 0.4115 0.4519; 0.6705 0.9990 0.6977; 0.8336 0.2508 0.6977; 0.6748 0.1690 0.9417; 0.8213 0.4113 0.9414; 0.6553 0.4928 0.1881; 0.8420 0.7539 0.1943; 0.6783 0.6598 0.4426; 0.8347 0.9151 0.4467; 0.6820 0.5085 0.6922; 0.8338 0.7529 0.6956; 0.6604 0.6612 0.9473; 0.8458 0.9214 0.9333"}}, "run_times": ["one phase's search with PET-MAD, and its r²SCAN+rVV10 relaxations in our DFT code, 2 runs (96 atoms): 163 to 249 s each on 4 vCPUs (AMD EPYC).", "one phase's r²SCAN+rVV10 relaxations in our DFT code as a clamped film, with starts and steps from PET-MAD (96 atoms): 153 s on 8 vCPUs (AMD EPYC).", "r²SCAN+rVV10 relaxations and responses to fields and strains, for 1 phase, in our DFT code (96 atoms): 113 s on one H200.", "the phases relaxed again in r²SCAN, in our DFT code, with steps from PET-MAD (96 atoms): 110 s on 8 vCPUs (AMD EPYC).", "r²SCAN relaxations and responses to fields and strains, for 1 phase, in our DFT code (96 atoms): 70 s on one H200.", "the phases relaxed again in PBEsol, in our DFT code, with steps from PET-MAD (96 atoms): 75 s on 8 vCPUs (AMD EPYC).", "PBEsol relaxations and responses to fields and strains, for 1 phase, in our DFT code (96 atoms): 68 s on one H200.", "the phases relaxed again in LDA, in our DFT code, with steps from PET-MAD (96 atoms): 93 s on 8 vCPUs (AMD EPYC).", "LDA relaxations and responses to fields and strains, for 1 phase, in our DFT code (96 atoms): 60 s on one H200.", "HSE06 single points in our DFT code, with a search for lower electronic states (96 atoms): 13 s on one H200."]}